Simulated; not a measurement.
{"formula": "ScIr4B4", "space_group": "P4_2/nmc", "property": "plasma frequency and Fermi velocity", "method": {"name": "r²SCAN", "program": "The DFT code and BoltzTraP2 26.3.1", "known_error": "In our tests on 28 metals, its plasma frequencies missed the measured ones by 13% in the median and were mostly too high, most of all in the magnets Fe and FeSn, at 1.7 and 2.6 times the measured."}, "notes": ["BoltzTraP2 interpolated the bands from 1612 irreducible k-points. The sums over the Fermi surface are at 300 K, without spin–orbit coupling. The plasma frequency is Drude's, unscreened. All electrons are taken to have one mean free path λ, which isn't calculated. Correlations that make electrons heavier are left out."], "caution": "The crystal's structure or ground state is in some doubt; see the notes after the results.", "values": {"plasma_frequency_eV": 3.76, "rms_fermi_velocity_1e5_m_per_s": 3.92, "resistivity_times_mean_free_path_1e-16_ohm_m2": 15.0, "lowest_plasma_frequency_eV": 2.75, "highest_plasma_frequency_eV": 4.18, "resistivity_times_mean_free_path_along_best_axis_1e-16_ohm_m2": 12.5, "resistivity_times_mean_free_path_along_worst_axis_1e-16_ohm_m2": 24.5}, "structure": {"origin_choice": 2, "cell": {"a": 5.344, "c": 7.303}, "sites": [["Sc", "2a", 0.75, 0.25, 0.75], ["Ir", "8g", 0.25, 0.5018, 0.6019], ["B", "8g", 0.25, 0.0765, 0.9009]], "relaxed_in": "r²SCAN", "starting_structure": "a calculated one from the Alexandria database"}, "ground_state": {"method": "r²SCAN", "program": "dft", "energy_above_hull_meV_per_atom": 91, "magnetic_order": "none"}, "notes_on_the_results": {"notes": ["The plasma frequency is 4.18 eV in the ab plane and 2.75 along c, with a root mean square of 3.76. On their own k-mesh, these sums have 0.41 states per eV and atom at the Fermi level.", "The resistivity times λ is 12.5 × 10⁻¹⁶ Ω m² in the ab plane and 24.5 along c, with a harmonic mean of 15.0.", "The remaining notes are on the crystal's structure and ground state.", "Another structure of this formula, one built by analogy with a form of YIr₄B₄, in space group P4_2/n, lies 27 meV per atom below the crystal."]}, "run_times": {"this_property": ["r²SCAN single point with band energies, 10 runs (18 atoms, 216 k-points): from 12 s (bands at 48 k-points) to 41 s (bands at 245 k-points) on 16 vCPUs (Intel Xeon), summing to 5.1 min.", "BoltzTraP2, band interpolation and Boltzmann transport, 5 runs (18 atoms): from 3 s (7 bands, 245 irreducible k-points) to 21 s (7 bands, 1,612 irreducible k-points) on 4 vCPUs (AMD EPYC), summing to 38 s.", "Together these used 84 vCPU-minutes."]}}